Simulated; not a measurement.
{"formula": "Ag5Ga", "space_group": "C2/m", "property": "plasma frequency and Fermi velocity", "method": {"name": "r²SCAN", "program": "The DFT code and BoltzTraP2 26.3.1", "known_error": "In our tests on 28 metals, its plasma frequencies missed the measured ones by 13% in the median and were mostly too high, most of all in the magnets Fe and FeSn, at 1.7 and 2.6 times the measured."}, "notes": ["BoltzTraP2 interpolated the bands from 4057 irreducible k-points. The sums over the Fermi surface are at 300 K, without spin–orbit coupling. The plasma frequency is Drude's, unscreened. All electrons are taken to have one mean free path λ, which isn't calculated. Correlations that make electrons heavier are left out."], "values": {"plasma_frequency_eV": 7.64, "rms_fermi_velocity_1e5_m_per_s": 11.9, "resistivity_times_mean_free_path_1e-16_ohm_m2": 10.4, "lowest_plasma_frequency_eV": 7.33, "highest_plasma_frequency_eV": 8.13, "resistivity_times_mean_free_path_along_best_axis_1e-16_ohm_m2": 9.34, "resistivity_times_mean_free_path_along_worst_axis_1e-16_ohm_m2": 11.1}, "structure": {"cell": {"a": 5.015, "b": 8.666, "c": 5.005, "beta": 109.77}, "sites": [["Ag", "2a", 0, 0, 0], ["Ag", "4g", 0, 0.3361, 0], ["Ag", "4h", 0, 0.167, 0.5], ["Ga", "2d", 0, 0.5, 0.5]], "relaxed_in": "r²SCAN", "starting_structure": "a calculated one from the Alexandria database"}, "ground_state": {"method": "r²SCAN", "program": "dft", "energy_above_hull_meV_per_atom": 15, "magnetic_order": "none"}, "notes_on_the_results": {"notes": ["The plasma frequency is 8.13 eV at 4° from c, 7.42 at 4° from the normal to the bc plane and 7.33 along b, with a root mean square of 7.64. On their own k-mesh, these sums have 0.27 states per eV and atom at the Fermi level.", "The resistivity times λ is 9.34 × 10⁻¹⁶ Ω m² at 11° from c, 10.9 along b and 11.1 at 11° from the normal to the bc plane, with a harmonic mean of 10.4."]}, "run_times": {"this_property": ["r²SCAN single point with band energies, 11 runs (6 atoms, 8×8×8 k-mesh): from 7 s (bands at 205 k-points) to 14 s (bands at 1,014 k-points) on 16 vCPUs (AMD EPYC), summing to 2.1 min.", "BoltzTraP2, band interpolation and Boltzmann transport, 3 runs (6 atoms, 4 bands): from 11 s (205 irreducible k-points) to 22 s (1,550 irreducible k-points) on 4 vCPUs (AMD EPYC), summing to 45 s.", "BoltzTraP2, band interpolation and Boltzmann transport (6 atoms, 4 bands, 4,057 irreducible k-points): 70 s on 32 vCPUs (AMD EPYC).", "Together these used 74 vCPU-minutes."]}}